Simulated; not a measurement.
{"formula": "Hf2NbSi2", "space_group": "P4/mbm", "property": "relaxed structure and formation energy", "method": {"name": "r²SCAN", "program": "dft", "known_error": "On alloys and other crystals with few anions or none in our tests, it missed measured formation enthalpies by 0.05 eV per atom and volumes by 1.5% on average. Its competing phases and elements may have used any of our builds. Put on one zero, their energies agreed within 0.13 meV per atom in nine of ten, but about one magnetic run in fifty ended in another state."}, "notes": ["A learned potential took the relaxation's first steps, and DFT finished it. No distortion of lower symmetry was looked for, except any that an order of spins or orbitals brings, so the crystal may be unstable against one.", "The values with spin–orbit coupling rest on a further run, with no atom moved. All the others leave it out.", "The hull is built from a list of measured and predicted phases of these elements, in the same method. Most of those were relaxed by a learned potential and then loosely by DFT, which in a few left the potential's cell as it was.", "In our tests the cohesive energies of 22 transition metals missed by 0.4 eV per atom on average, and a compound carries its elements' errors in proportion.", "The states at the Fermi level are averaged over about 0.1 eV.", "The formation energy is relative to hcp Hf, bcc Nb and diamond Si.", "Our list of phases has no other structure of this formula, so none was compared."], "structure": {"cell": {"a": 6.818, "c": 3.707}, "sites": [["Hf", "4g", 0.1755, 0.6755, 0], ["Nb", "2b", 0, 0, 0.5], ["Si", "4h", 0.3752, 0.8752, 0.5]], "relaxed_in": "r²SCAN", "before_relaxation": {"source": "a calculated one from the Open Quantum Materials Database", "space_group": "P4/mbm", "cell": {"a": 6.836, "c": 3.716}, "sites": [["Hf", "4g", 0.1753, 0.6753, 0], ["Nb", "2b", 0, 0, 0.5], ["Si", "4h", 0.375, 0.875, 0.5]]}}, "values": {"formation_energy_eV_per_atom": -0.863, "energy_above_hull_meV_per_atom": 0, "cohesive_energy_eV_per_atom": 6.56, "band_gap_eV": 0.0, "states_at_fermi_level_per_eV_per_atom": 0.34, "unenhanced_sommerfeld_coefficient_mJ_per_K2_per_mol_of_atoms": 0.79, "density_g_per_cm3": 9.75, "volume_Å3_per_atom": 17.23, "magnetic_order": "none", "formation_energy_with_spin_orbit_eV_per_atom": -0.865, "band_gap_with_spin_orbit_eV": 0.0, "states_at_fermi_level_with_spin_orbit_per_eV_per_atom": 0.34, "dimensions_of_bonding": 3, "is_polar": false, "nearest_neighbours_Å": {"Si–Si": 2.41, "Hf–Si": 2.67, "Nb–Si": 2.7}, "neighbours": {"Hf": "6 Si (2 at 2.67 and 4 at 2.78 Å), 4 Nb at 3.12 Å and 5 Hf (1 at 3.38 and 4 at 3.56 Å)", "Nb": "4 Si at 2.70 Å and 8 Hf at 3.12 Å [distorted cuboctahedron]", "Si": "1 Si at 2.41 Å, 6 Hf (2 at 2.67 and 4 at 2.78 Å) and 2 Nb at 2.70 Å"}, "shortest_distances_of_other_pairs_Å": {"Nb–Nb": 3.71}, "lowest_mixture_of_other_formulas": [{"formula": "Hf3Si2", "space_group": "P4/mbm", "share_of_atoms": 0.4, "formation_energy_eV_per_atom": -0.843, "structure_is_from": "the Materials Project"}, {"formula": "Hf2Nb3Si4", "space_group": "P2_1/c", "share_of_atoms": 0.36, "formation_energy_eV_per_atom": -0.863, "structure_is_from": "Alexandria"}, {"formula": "HfNbSi", "space_group": "Pnma", "share_of_atoms": 0.24, "formation_energy_eV_per_atom": -0.77, "structure_is_from": "OQMD"}], "energy_above_that_mixture_meV_per_atom": -30}, "notes_on_the_results": {"notes": ["The relaxed crystal is itself among the listed phases, one from OQMD.", "No lower state came from starting with parallel or opposed spins."]}, "run_times": {"relaxation_and_ground_state": ["The learned potential PET-MAD, first guess at the structure, which DFT may not use (10 atoms): 18 s on 4 vCPUs (AMD EPYC).", "r²SCAN single point, 10 runs: from 8 s (10 atoms, 180 k-points, light settings) to 46 s (20 atoms, 96 k-points, spin-polarised, light settings) on 4 vCPUs (AMD EPYC), summing to 3.2 min.", "r²SCAN single point, 2 runs (20 atoms, spin-polarised, light settings): 17 s (90 k-points) and 18 s (96 k-points) on 16 vCPUs (AMD EPYC).", "r²SCAN relaxation (10 atoms, 216 k-points, 4 steps): 21 s on 4 vCPUs (AMD EPYC).", "r²SCAN single point with band energies (10 atoms, 252 k-points, bands at 148 k-points): 12 s on 16 vCPUs (AMD EPYC).", "r²SCAN single point with density of states (10 atoms, 108 k-points, 864-point k-mesh for the density of states): 20 s on 4 vCPUs (AMD EPYC).", "r²SCAN+SOC single point with density of states (10 atoms, 108 k-points, 864-point k-mesh for the density of states): 29 s on 16 vCPUs (AMD EPYC).", "Together these used 37 vCPU-minutes."]}}